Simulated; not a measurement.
{"formula": "Sr2RhPdAl6", "space_group": "R-3m", "property": "relaxed structure and formation energy", "method": {"name": "r²SCAN", "program": "dft", "known_error": "On alloys and other crystals with few anions or none in our tests, it missed measured formation enthalpies by 0.05 eV per atom and volumes by 1.5% on average. Its competing phases and elements may have used any of our builds. Put on one zero, their energies agreed within 0.13 meV per atom in nine of ten, but about one magnetic run in fifty ended in another state."}, "notes": ["A learned potential took the relaxation's first steps, and DFT finished it. No distortion of lower symmetry was looked for, except any that an order of spins or orbitals brings, so the crystal may be unstable against one.", "The hull is built from a list of measured and predicted phases of these elements, in the same method. Most of those were relaxed by a learned potential and then loosely by DFT, which in a few left the potential's cell as it was.", "In our tests the cohesive energies of 22 transition metals missed by 0.4 eV per atom on average, and a compound carries its elements' errors in proportion.", "The states at the Fermi level are averaged over about 0.1 eV.", "The formation energy is relative to fcc Sr (ferromagnetic in r²SCAN, unlike the real metal; the moments lower that metal by about 8 meV per Sr atom), fcc Rh, fcc Pd (ferromagnetic in r²SCAN, unlike the real metal; the moments lower that metal by about 10 meV per Pd atom) and fcc Al.", "Our list of phases has no other structure of this formula, so none was compared."], "structure": {"cell": {"a": 6.59, "c": 17.18}, "sites": [["Sr", "6c", 0, 0, 0.2051], ["Rh", "3a", 0, 0, 0], ["Pd", "3b", 0, 0, 0.5], ["Al", "18h", 0.1362, 0.8638, 0.6159]], "relaxed_in": "r²SCAN", "before_relaxation": {"source": "a calculated one from the Alexandria database", "space_group": "R-3m", "cell": {"a": 6.634, "c": 17.23}, "sites": [["Sr", "6c", 0, 0, 0.2054], ["Rh", "3a", 0, 0, 0], ["Pd", "3b", 0, 0, 0.5], ["Al", "18h", 0.1362, 0.8638, 0.6159]]}}, "values": {"formation_energy_eV_per_atom": -0.571, "energy_above_hull_meV_per_atom": 60, "cohesive_energy_eV_per_atom": 4.04, "band_gap_eV": 0.0, "states_at_fermi_level_per_eV_per_atom": 0.4, "unenhanced_sommerfeld_coefficient_mJ_per_K2_per_mol_of_atoms": 0.95, "density_g_per_cm3": 4.21, "volume_Å3_per_atom": 21.54, "magnetic_order": "none", "dimensions_of_bonding": 3, "is_polar": false, "nearest_neighbours_Å": {"Rh–Al": 2.41, "Pd–Al": 2.53, "Sr–Al": 3.44}, "neighbours": {"Sr": "12 Al (3 at 3.44, 3 at 3.48 and 6 at 3.57 Å), 1 Rh at 3.52 Å, 3 Pd at 3.86 Å and 3 Sr at 4.03 Å", "Rh": "6 Al at 2.41 Å and 2 Sr at 3.52 Å", "Pd": "6 Al at 2.53 Å and 6 Sr at 3.86 Å [icosahedron]", "Al": "1 Rh at 2.41 Å, 1 Pd at 2.53 Å, 4 Al (2 at 2.69 and 2 at 2.85 Å) and 4 Sr (1 at 3.44, 1 at 3.48 and 2 at 3.57 Å)"}, "lowest_mixture_of_other_formulas": [{"formula": "SrPdAl2", "space_group": "Cmcm", "share_of_atoms": 0.4, "formation_energy_eV_per_atom": -0.665, "structure_is_by_analogy": true}, {"formula": "Sr3Rh4Al12", "space_group": "P6_3/mmc", "share_of_atoms": 0.317, "formation_energy_eV_per_atom": -0.692, "structure_is_by_analogy": true}, {"formula": "SrRh2Al8", "space_group": "Pbam", "share_of_atoms": 0.183, "formation_energy_eV_per_atom": -0.63, "structure_is_by_analogy": true}, {"formula": "SrAl2", "space_group": "Imma", "share_of_atoms": 0.1, "formation_energy_eV_per_atom": -0.3, "structure_is_from": "the Materials Project"}], "energy_above_that_mixture_meV_per_atom": 60}, "notes_on_the_results": {"notes": ["No moments survive from a start with parallel spins."]}, "run_times": {"relaxation_and_ground_state": ["The learned potential PET-MAD, first guess at the structure, which DFT may not use (10 atoms): 13 s on 4 vCPUs (AMD EPYC).", "r²SCAN single point, 4 runs (10 atoms): from 6 s (162 k-points, light settings) to 12 s (432 k-points) on 4 vCPUs (AMD EPYC), summing to 41 s.", "r²SCAN relaxation (10 atoms, 6×6×6 k-mesh, 4 steps): 7 s on 16 vCPUs (AMD EPYC).", "r²SCAN single point with band energies (10 atoms, 6×6×6 k-mesh, bands at 111 k-points): 10 s on 16 vCPUs (AMD EPYC).", "Together these used 8.1 vCPU-minutes."]}}